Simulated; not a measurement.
{"formula": "Ca2Al2O5", "space_group": "Fmmm", "property": "point defect", "of": {"defect": "La on Ca's site"}, "method": {"name": "r²SCAN supercell at one k-point, searched from several starting structures in PBEsol, corrected for its size, and set against HSE06's band edges", "program": "VASP 6.6.1, with our DFT code for the band edges and the permittivity, and pydefect 0.10.1 for the correction"}, "notes": ["Charges from +1 to −1 were calculated, in a supercell of 90 atoms whose images lie 11.0 Å apart. There, at one mean-value k-point, away from Γ, VASP relaxed eleven defect structures with PBEsol, and then, with r²SCAN, the best at each charge that the defect held. A relaxation stops, often at its first step in the second functional, once it is predicted to gain under 4 meV more in the first or 8 meV in the second, and that gain is counted. One that runs out of steps may have up to 50 meV left. The size correction (after Kumagai and Oba) uses a static permittivity of 9.8 to 11.7 by axis.", "This La has its usual valence at a charge of +1, so at −1 the last electrons may be trapped on the host's atoms beside it. Only the nearest neighbours are listed, so longer bonds may be left out. HSE06 often makes so wide a gap too narrow, by a few tenths of an eV or, in the widest, by over 2 eV, so levels may lie further from one edge or both than is given, and one just inside the true gap may be missed. The edges' error also passes into the formation energies of charged states, and of those with a shallow or localised carrier.", "The remaining notes are on the crystal's structure and ground state.", "The crystal lies 28 meV per atom above another structure of this formula, a measured one (COD 9002389) in space group Ima2.", "The gap in r²SCAN is typically 20 to 30% too narrow, by our tests."], "caution": "Some of these results are doubtful; see the notes after them.", "values": {"host_band_gap_eV": 5.16, "stable_charges": null, "transition_levels": [{"charges": "+1/0", "above_valence_band_eV": null, "below_conduction_band_eV": null}], "formation_energy_with_fermi_level_at_valence_band_top_eV": {"+1": -2.92, "0": null}, "formation_energy_with_fermi_level_in_mid_gap_eV": -0.34, "growth_for_these_energies": {"favours_the_defect": "most", "chemical_potentials_from_elements_at_0_K_eV": {"La": -1.38, "Ca": -0.93}, "in_equilibrium_with": ["the phases into which the crystal would decompose, in its place", "solid CaO from the Materials Project", "solid Ca₅Al₆O₁₄ from the Materials Project", "solid LaAl₃ from the Materials Project", "solid LaAlO₃ from the Materials Project"]}}, "structure": {"cell": {"a": 7.439, "b": 7.616, "c": 14.447}, "sites": [["Ca", "16m", 0, 0.227, 0.1437], ["Al", "8d", 0.25, 0, 0.25], ["Al", "8g", 0.3232, 0, 0], ["O", "8f", 0.25, 0.25, 0.25], ["O", "8h", 0, 0.3356, 0], ["O", "8i", 0, 0, 0.2619], ["O", "16n", 0.2185, 0, 0.1082]], "relaxed_in": "r²SCAN", "starting_structure": "a calculated one from the Alexandria database"}, "ground_state": {"method": "r²SCAN", "program": "our DFT code", "energy_above_hull_meV_per_atom": 28, "magnetic_order": "none"}, "notes_on_the_results": {"notes": ["Aligned by the mean electrostatic potential, HSE06's valence-band top lies 0.80 eV below r²SCAN's, and its conduction-band bottom 0.19 eV above r²SCAN's, whose gap is 4.16 eV with the supercell's settings. Unless it is said below, a deep level stays put while those edges move, so its depth changes by that edge's shift.", "The level (+1/0) isn't settled: at a charge of 0, the search for a trapped electron found only one that has at most a quarter of its orbital on any one atom, and whose depth this method can't give. Such a carrier can still be a small polaron that one atom shares with its neighbours. By r²SCAN or r²SCAN+rVV10, with the self-interaction taken out, most that we examined had over two thirds of their orbital on seven atoms. Whatever that state's energy, the charges +1 and −1 cross 4.78 eV above the valence-band top and 0.37 eV below the conduction-band bottom, so the donor level is at least that deep.", "At a charge of +1, it has 7 O at 2.29 to 2.53 Å, where Ca had 7 O at 2.23 to 2.49 Å. At a charge of −1, it has 8 O at 2.27 to 2.66 Å, where Ca had 7 O at 2.23 to 2.49 Å.", "These energies put the crystal 26 meV per atom above its competing phases of other formulas, which is within the functional's error, so it is taken as level with them, which narrows the chemical potentials' range or fixes them.", "Where La has a partly filled d or f shell, its levels are less sure, since r²SCAN misplaces such a shell. At a charge of −1 the extra electrons spread widely from each of the search's usual starting structures that settled in PBEsol, whose conduction band lies too low. So four distorted starting structures were relaxed again at a k-point where that band lies 0.37 eV higher. The lowest structure that kept those electrons localised was relaxed in r²SCAN at the usual k-point, and kept them there too.", "These further numbers aren't settled. A state at a charge of 0 isn't counted, since a carrier might trap itself more deeply. If it is counted, then by r²SCAN's own states, at +1, 0 and −1, the metastable (+1/0) lies 0.30 eV below the conduction-band bottom. At a charge of 0 the search for a trapped electron found one that is bound by 0.72 eV, but only 22% of it lies on its leading atom. The distortion that traps the electron costs 1.72 eV, so that its light would peak at 2.72 eV.", "Whether a charge more negative than 0 is stable isn't known, since that turns on an energy that this method can't give.", "These numbers aren't settled, and are only for information. The charges that came out stable are +1 and −1. With the Fermi level at the valence-band top, the formation energy came out at 2.18 eV or less at a charge of 0 and 6.65 eV at −1. A bound isn't a run's energy, but that of the next charge with a weakly bound carrier added. Counted from the valence-band top, the runs put the level (+1/−1) at 4.78 eV.", "O₂ is taken as no richer than at 1000 K and 1 bar, and all else is at 0 K. With the Fermi level less than 2.92 eV above the valence-band top its energy is below zero, so it would form until it had pushed the Fermi level back."], "on_the_method": {"known_error": "Twenty donors' levels were 0.15 eV from measured ones on average, but the seven deeper than 0.1 eV were 0.4 off and the worst 1.4; formation energies were 0.5 eV off for Schottky and Frenkel pairs, nearly all in halides, and a like calculation of neutral oxygen vacancies was 0.8 eV off."}}, "run_times": {"this_property": ["Our DFT code, r²SCAN single point (18 atoms, 45 k-points): 8 s on 4 vCPUs (AMD EPYC).", "Our DFT code, HSE06 single point (18 atoms, 32 k-points): 25 s on 16 vCPUs (AMD EPYC).", "Our DFT code, r²SCAN single point with band energies (18 atoms, 96 k-points, bands at 4 k-points): 15 s on 4 vCPUs (AMD EPYC).", "Our DFT code, r²SCAN DFPT Γ-point phonons, permittivity and Born charges with their ground state (18 atoms, 45 k-points, further k-points of its own for the field's response): 24 s on 16 vCPUs (AMD EPYC).", "pydefect, finite-size charge corrections, 17 runs: 2 to 3 s each on 4 vCPUs, summing to 39 s.", "Its runs, timed or not, include those on the perfect crystal, and any on an element, but not those behind its hull of competing phases."]}}